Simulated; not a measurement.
{"formula": "Sr2Rh2Zn", "space_group": "Immm", "property": "plasma frequency and Fermi velocity", "method": {"name": "r²SCAN", "program": "The DFT code and BoltzTraP2 26.3.1", "known_error": "In our tests on 28 metals, its plasma frequencies missed the measured ones by 13% in the median and were mostly too high, most of all in the magnets Fe and FeSn, at 1.7 and 2.6 times the measured."}, "notes": ["BoltzTraP2 interpolated the bands from 2158 irreducible k-points. The sums over the Fermi surface are at 300 K, without spin–orbit coupling. The plasma frequency is Drude's, unscreened. All electrons are taken to have one mean free path λ, which isn't calculated. Correlations that make electrons heavier are left out."], "structure": {"cell": {"a": 4.175, "b": 5.819, "c": 9.228}, "sites": [["Sr", "4i", 0, 0, 0.3007], ["Rh", "4g", 0, 0.2558, 0], ["Zn", "2b", 0, 0.5, 0.5]], "relaxed_in": "r²SCAN", "starting_structure": "a calculated one, made by putting other elements into a structure from the Materials Project or the Crystallography Open Database and relaxing it with the learned potential PET-OMat"}, "values": {"plasma_frequency_eV": 3.7, "rms_fermi_velocity_1e5_m_per_s": 5.38, "resistivity_times_mean_free_path_1e-16_ohm_m2": 20.2, "lowest_plasma_frequency_eV": 2.94, "highest_plasma_frequency_eV": 4.07, "resistivity_times_mean_free_path_along_best_axis_1e-16_ohm_m2": 17.1, "resistivity_times_mean_free_path_along_worst_axis_1e-16_ohm_m2": 30.7}, "ground_state": {"method": "r²SCAN", "program": "dft", "energy_above_hull_meV_per_atom": 0, "magnetic_order": "none"}, "notes_on_the_results": {"notes": ["The plasma frequency is 4.07 eV along b, 3.98 along a and 2.94 along c, with a root mean square of 3.70. On their own k-mesh, these sums have 0.41 states per eV and atom at the Fermi level.", "The resistivity times λ is 17.1 × 10⁻¹⁶ Ω m² along a, 17.5 along b and 30.7 along c, with a harmonic mean of 20.2."]}, "run_times": {"this_property": ["r²SCAN single point with band energies, 5 runs (5 atoms, 480 k-points): from 18 s (bands at 136 k-points) to 31 s (bands at 320 k-points) on 4 vCPUs (AMD EPYC), summing to 2.1 min.", "r²SCAN single point with band energies, 2 runs (5 atoms, 480 k-points): 15 s (bands at 903 k-points) and 31 s (bands at 2,158 k-points) on 16 vCPUs (AMD EPYC).", "BoltzTraP2, band interpolation and Boltzmann transport, 4 runs (5 atoms, 5 bands): from 8 s (298 irreducible k-points) to 38 s (2,158 irreducible k-points) on 4 vCPUs (AMD EPYC), summing to 67 s.", "Together these used 25 vCPU-minutes."]}}